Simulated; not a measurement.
{"formula": "TaNbInC", "space_group": "P-6m2", "property": "surface energy and work function", "of": {"face": "(0 0 0 1)", "terminations": ["In, with Ta at 2.40 Å beneath it as cut", "Ta, with C at 1.18 Å beneath it as cut"]}, "method": {"name": "r²SCAN on a slab", "program": "dft", "known_error": "In our r²SCAN tests, work functions were 0.2 eV too low on average and up to 0.7 (37 faces of 16 crystals), and five elements' mean surface energies within 21% of measurement; compounds' are untested."}, "notes": ["The surface stress is rough: in our test on one face of a metal, it went from 0.8 to 1.9 N/m with the mesh and the thickness.", "The cut breaks 34.6 Ta–In (3.02 Å) bonds per nm², for the two new faces together.", "The slab's two sides differ, so its energy and stress are their means, and any pair of numbers is in the order of the terminations.", "The slab is bare and stoichiometric. A learned potential (PET-OMat) chose its cut and starting positions, from which r²SCAN relaxed it, with its middle held. A reconstruction may have been missed, and no other thickness was tried.", "The values leave out spin–orbit coupling."], "values": {"mean_surface_energy_J_per_m2": 1.89, "work_function_eV": [4.17, 4.95], "mean_tensile_surface_stress_averaged_over_directions_N_per_m": 2.0, "outer_atoms_move_out_from_slab_middle_A": [{"In": 0.07}, {"Ta": -0.03}]}, "structure": {"cell": {"a": 3.165, "c": 14.447}, "sites": [["Ta", "2g", 0, 0, 0.3336], ["Nb", "2h", "1/3", "2/3", 0.1677], ["In", "1a", 0, 0, 0], ["In", "1d", "1/3", "2/3", 0.5], ["C", "2i", "2/3", "1/3", 0.2519]], "relaxed_in": "r²SCAN", "starting_structure": "a calculated one from the Open Quantum Materials Database", "slab": {"atoms": 8, "thickness_A": 14.4, "surface_cell": {"a": 3.17, "b": 3.17, "gamma": 120.0}}}, "ground_state": {"method": "r²SCAN", "program": "dft", "energy_above_hull_meV_per_atom": 27, "magnetic_order": "none"}, "run_times": {"this_property": ["The learned potential PET-OMat, first guess at the structure, which DFT may not use (8 atoms): 7 s on 4 vCPUs (AMD EPYC).", "The learned potential PET-OMat, screening and relaxations of candidate slabs, 3 runs (at most 112 atoms): from 53 s (1 face) to 2.8 min (13 faces) on 16 vCPUs, summing to 5.0 min.", "r²SCAN relaxation in a fixed cell (8 atoms, 144 k-points, cell with vacuum, 4 steps): 14 s on 4 vCPUs (Intel Xeon).", "r²SCAN relaxation in a fixed cell, 3 runs (32 atoms, 36 k-points, cell with vacuum): from 80 s (5 steps) to 3.1 min (7 steps) on 16 vCPUs (Intel Xeon), summing to 6.5 min.", "r²SCAN single point, 4 runs (8 atoms): from 33 s (324 k-points, cell with vacuum) to 4.8 min (1,800 k-points) on 4 vCPUs (Intel Xeon), summing to 9.1 min.", "r²SCAN single point, 3 runs (32 atoms, 72 k-points, cell with vacuum): 66 s to 3.7 min each on 16 vCPUs (Intel Xeon), summing to 7.7 min.", "Together these used 5.7 vCPU-hours.", "These runs were for 4 cuts of its faces together."]}}